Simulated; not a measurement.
{"formula": "K4Zn3PdF12", "space_group": "Im-3m", "property": "altermagnetism and spin splitting", "method": {"name": "r²SCAN", "program": "dft", "known_error": "Its classing of a given order agreed with a second analysis for all 137 antiferromagnets in our tests, so it is as sure as the calculated order and structure."}, "notes": ["These values belong to the calculated collinear order, which may well not be the real one, and another order would have others.", "In the calculated order, spins are opposed in half of the Pd–Pd pairs at 7.11 Å and in 2/3 at 8.21 Å. The real crystal's pattern can be another.", "The remaining notes are on the crystal's structure and ground state.", "r²SCAN can choose the wrong magnetic order, or give one to a crystal that really has none."], "caution": "The crystal's structure or ground state is in some doubt; see the notes after the results.", "values": {"is_altermagnet": false, "largest_spin_moment_within_a_sphere_μB": 1.39}, "structure": {"cell": {"a": 8.215}, "sites": [["K", "8c", 0.25, 0.25, 0.25], ["Zn", "6b", 0, 0.5, 0.5], ["Pd", "2a", 0, 0, 0], ["F", "12d", 0.25, 0, 0.5], ["F", "12e", 0.2605, 0, 0]], "relaxed_in": "r²SCAN", "starting_structure": "a calculated one from the Alexandria database"}, "ground_state": {"method": "r²SCAN", "program": "dft", "energy_above_hull_meV_per_atom": 13, "magnetic_order": "antiferromagnetic"}, "notes_on_the_results": {"notes": ["It isn't an altermagnet, since a translation takes one spin's atoms to the other's, which makes the two spins' bands the same at every k-point. None of the orders that were searched is one.", "The remaining notes are on the crystal's structure and ground state.", "The spins lie 7.1 Å or more apart and hardly couple, so they would be paramagnetic at all but the lowest temperatures.", "Without a U, the gap in r²SCAN of a compound with moments on an open d shell can be several times too narrow."]}}